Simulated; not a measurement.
{"formula": "BaLa3Mg4", "space_group": "Pmmm", "property": "Bader charges", "method": {"name": "r²SCAN, with Bader's analysis of the density", "program": "our DFT code", "known_error": "In our tests on over 100 crystals, our DFT code's and VASP's mean charges of an element differed by 0.01 e in the median, and by about 0.3 e at most, in perchlorates, where our DFT code's match a calculation with all the electrons."}, "notes": ["Sites are numbered by element in the order of the structure's list, and are given only where an element's atoms differ by 0.05 e or more.", "A Bader charge is not an oxidation state: in a salt it's usually smaller, and in an alloy it also counts how the atoms share the space.", "Our own script averages the atoms' charges, and gives any maximum of the density on a bond between two like atoms of a non-metal or metalloid to those atoms.", "Electrons between the atoms, as in an electride, count as an atom's unless the density has a maximum there."], "structure": {"cell": {"a": 4.049, "b": 5.759, "c": 11.547}, "sites": [["Ba", "1a", 0, 0, 0], ["La", "1c", 0, 0, 0.5], ["La", "2r", 0, 0.5, 0.2557], ["Mg", "1f", 0.5, 0.5, 0], ["Mg", "1h", 0.5, 0.5, 0.5], ["Mg", "2s", 0.5, 0, 0.2641]], "relaxed_in": "r²SCAN", "starting_structure": "a calculated one from the Alexandria database"}, "values": {"mean_charges_e": {"Ba": 0.78, "La": 0.68, "Mg": -0.71}, "charges_of_unlike_sites_e": {"La1": 0.63, "La2": 0.7, "Mg1": -0.81, "Mg2": -0.6, "Mg3": -0.71}, "mean_basin_volumes_Å3": {"Ba": 33.3, "La": 34.0, "Mg": 33.5}}, "ground_state": {"method": "r²SCAN", "program": "our DFT code", "energy_above_hull_meV_per_atom": 45, "magnetic_order": "none"}, "run_times": {"this_property": ["Our DFT code, r²SCAN single point with Bader charges (8 atoms, 324 k-points): 31 s on 4 vCPUs (AMD EPYC)."]}}